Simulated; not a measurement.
{"formula": "Tl2PuSnSe4", "space_group": "P2/m", "property": "band gap", "method": {"name": "HSE06, without phonons or spin–orbit coupling", "program": "dft", "known_error": "In our tests HSE06 left no gap in two magnets that are measured to have one of about 1 eV or more."}, "notes": ["The calculation keeps the crystal's symmetry, so it could miss a gap that needs orbitals or charges to order, or atoms to pair.", "The remaining notes are on the crystal's structure and ground state.", "A partly filled 5f shell has several states in r²SCAN, and a calculation can end in one that is up to 0.1 eV per atom above the lowest, with another gap and another ranking of the magnetic orders.", "r²SCAN puts the filled 5f levels of plutonium too high and the empty ones too low, which can close a gap.", "r²SCAN+rVV10 can give a metal moments that are too large, or that the real one lacks, and can choose the wrong order."], "caution": "Some of these results are doubtful; see the notes after them.", "structure": {"cell": {"a": 7.412, "b": 4.183, "c": 7.856, "beta": 107.67}, "sites": [["Tl", "1a", 0, 0, 0], ["Tl", "1e", 0.5, 0.5, 0], ["Pu", "1f", 0, 0.5, 0.5], ["Sn", "1g", 0.5, 0, 0.5], ["Se", "2m", 0.2307, 0, 0.7073], ["Se", "2n", 0.2525, 0.5, 0.2892]], "relaxed_in": "r²SCAN+rVV10", "starting_structure": "a calculated one from the Alexandria database"}, "values": {"band_gap_eV": 0.0}, "ground_state": {"method": "r²SCAN+rVV10", "program": "dft", "energy_above_hull_meV_per_atom": 28, "band_gap_eV": 0.0, "band_gap_with_spin_orbit_eV": 0.0, "magnetic_order": "antiferromagnetic"}, "notes_on_the_results": {"notes": ["HSE06's state is the lower of two that were found with the d or f orbitals filled differently, by 3 meV per atom.", "The remaining notes are on the crystal's structure and ground state.", "The ground state's moments on plutonium are the spins alone, without the orbital moments that spin–orbit coupling brings. The real moments on plutonium, and their order, may be quite different, or they may vanish."]}, "run_times": {"this_property": ["HSE06 single point with band energies, 4 runs (16 atoms, 48 k-points, bands at 8 k-points, spin-polarised): 10 to 96 min each on 32 vCPUs, summing to 2.9 h.", "PBEsol+U single point, 3 runs (16 atoms, 6 k-points, spin-polarised): 19 to 31 s each on 4 vCPUs (Intel Xeon), summing to 76 s.", "PBEsol+U search for the lowest filling of the orbitals (16 atoms, 6 k-points, spin-polarised, light settings): 3.9 min on 4 vCPUs (Intel Xeon).", "Together these used 94 vCPU-hours."]}}